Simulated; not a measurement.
{"formula": "Pt2AgAu", "space_group": "C2/m", "property": "orbital make-up of the electronic states", "method": {"name": "r²SCAN, with Löwdin's projections of the states", "program": "our DFT code", "known_error": "In our tests on 61 crystals, our DFT code and VASP agreed within 0.05 eV on a centre and 1 point on a share nine times in ten, but another choice of orbitals often changes a share by 10 to 60% of itself, and typically moves a centre by 0.1 eV, or by 0.3 for an early metal's d and 0.7 for a metal's p."}, "notes": ["Our DFT code projects the states on free atoms' orbitals, made orthogonal by Löwdin's method, and our own script averages over energy, so counts and shares are approximate.", "A shell's centre is the mean energy of the middle 80% of its filled states, over all its element's atoms, and its marks are the means around their 10% and 90% points. Its count includes its share of the bonds, so a formally empty shell has one too.", "Energies are from the Fermi level, and states are counted down to −12 eV. A shell may have gaps between its marks, so its centre is a mean and needn't be a level. Weight in a distant band can pull a mark far out, and the centre too.", "Densities of states are of both spins, and are converged to about 5%, except beside narrow peaks and in dips. Those at the Fermi level are averaged over about 0.1 eV, so beside a steep edge they take in its tail.", "The rest of the states lies in shells that aren't named, such as most elements' outer s, or in no orbital, as between the atoms. Most metals' empty p shells aren't projected on, so their neighbours' counts and shares take in part of that weight.", "These states are calculated without spin–orbit coupling, which would split Au 5d and Pt 5d."], "caution": "The crystal's structure or ground state is in some doubt; see the notes after the results.", "structure": {"cell": {"a": 5.554, "b": 9.75, "c": 2.775, "beta": 119.56}, "sites": [["Pt", "4e", 0.25, 0.25, 0], ["Ag", "2c", 0, 0, 0.5], ["Au", "2d", 0, 0.5, 0.5]], "relaxed_in": "r²SCAN", "starting_structure": "a calculated one from the Alexandria database"}, "values": {"filled_shells": {"Pt 5d": {"electrons_per_atom": 9.0, "centre_eV": -2.78, "lower_mark_eV": -5.5, "upper_mark_eV": -0.8}, "Ag 4d": {"electrons_per_atom": 9.8, "centre_eV": -4.36, "lower_mark_eV": -6.1, "upper_mark_eV": -2.2}, "Au 5d": {"electrons_per_atom": 9.7, "centre_eV": -4.16, "lower_mark_eV": -6.1, "upper_mark_eV": -1.8}}, "states_at_the_fermi_level_per_eV_per_atom": 0.44, "mean_states_per_eV_per_atom_in_ranges_from_the_fermi_level": {"−1.5 to 0 eV": 1.13, "−0.3 to 0 eV": 0.53, "0 to 0.3 eV": 0.4, "0 to 1.5 eV": 0.34}, "shares_at_the_fermi_level_percent": {"Pt 5d": 70, "Au 5d": 7, "Ag 4d": 2, "the rest": 20}, "states_at_the_fermi_level_per_eV_per_atom_of_its_element": {"Pt 5d": 0.62, "Ag 4d": 0.04, "Au 5d": 0.12}}, "ground_state": {"method": "r²SCAN", "program": "our DFT code", "energy_above_hull_meV_per_atom": 28, "magnetic_order": "none"}, "notes_on_the_results": {"notes": ["Within 1.5 eV of the Fermi level the density of states, per eV and atom and averaged over about 0.1 eV, is highest (1.73) at −1.20 eV. Within 1.5 eV of the Fermi level it is lowest (0.29) at the upper end of that range.", "The remaining notes are on the crystal's structure and ground state.", "Another structure of this formula, one from our own calculations in space group P2/m, lies 28 meV per atom below the crystal."]}, "run_times": {"this_property": ["Our DFT code, r²SCAN single point with density of states (4 atoms, 13×13×13 k-mesh, 24×24×24 k-mesh for the density of states): 59 s on 16 vCPUs (Intel Xeon)."]}}